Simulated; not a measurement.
{"formula": "Ca3Mg2Al", "space_group": "Cmmm", "property": "electric field gradients and quadrupole couplings", "method": {"name": "r²SCAN", "program": "dft", "known_error": "In our tests on 74 crystals, 83 quadrupole couplings of various elements lay typically 10% from the measured ones, and within 25% four times in five, though small ones can be far off."}, "notes": ["The gradients are for atoms at rest. Vzz is the tensor's principal value of largest size. A coupling is the size of eQVzz/h, for the isotope's tabulated quadrupole moment Q (Stone, IAEA, INDC(NDS)-0833, 2021). A site's number counts its element's sites in the structure's order."], "caution": "Some of these results are doubtful; see the notes after them.", "structure": {"cell": {"a": 5.429, "b": 16.326, "c": 7.883}, "sites": [["Ca", "4k", 0, 0, 0.2586], ["Ca", "8n", 0, 0.3284, 0.2671], ["Mg", "2b", 0.5, 0, 0], ["Mg", "2c", 0.5, 0, 0.5], ["Mg", "4i", 0, 0.1653, 0], ["Al", "4j", 0, 0.1594, 0.5]], "relaxed_in": "r²SCAN", "starting_structure": "a calculated one from the Alexandria database"}, "values": {"sites": {"Ca1": {"Vzz_1e21_V_per_m2": 0.42, "asymmetry": 0.22, "isotope": "43Ca", "quadrupole_coupling_size_MHz": 0.419, "highest_NQR_line_MHz": 0.089}, "Ca2": {"Vzz_1e21_V_per_m2": 0.34, "asymmetry": 0.32, "isotope": "43Ca", "quadrupole_coupling_size_MHz": 0.332, "highest_NQR_line_MHz": 0.07}, "Mg1": {"Vzz_1e21_V_per_m2": -0.25, "asymmetry": 0.38, "isotope": "25Mg", "quadrupole_coupling_size_MHz": 1.2, "highest_NQR_line_MHz": 0.35}, "Mg2": {"Vzz_1e21_V_per_m2": 0.11, "asymmetry": 0.96, "isotope": "25Mg", "quadrupole_coupling_size_MHz": 0.543, "highest_NQR_line_MHz": 0.145}, "Mg3": {"Vzz_1e21_V_per_m2": 0.35, "asymmetry": 0.24, "isotope": "25Mg", "quadrupole_coupling_size_MHz": 1.67, "highest_NQR_line_MHz": 0.495}, "Al": {"Vzz_1e21_V_per_m2": 0.36, "asymmetry": 0.81, "Vzz_axis": "along b", "isotope": "27Al", "quadrupole_coupling_size_MHz": 1.26, "highest_NQR_line_MHz": 0.344}}}, "ground_state": {"method": "r²SCAN", "program": "dft", "energy_above_hull_meV_per_atom": 43, "magnetic_order": "none"}, "notes_on_the_results": {"notes": ["At Al, a coarser mesh of k-points changes the gradient by 5%.", "By Löwdin's projections, Al's p orbital along the axis of Vzz holds 0.91 electrons, and the two across it 0.98 each on average. These counts move charge from anions to cations, so they compare only between sites with like neighbours, and to about 0.03 electron. In our tests an imbalance of under 0.2 electron followed the gradient poorly.", "At Ca1, Ca2, Mg1, Mg2 and Mg3, a coarser mesh of k-points may change the gradient by up to a quarter, or by 0.04 × 10²¹ V/m² where it is small.", "Where the asymmetry is near 1, Vzz's sign and axis say little."]}, "run_times": {"this_property": ["r²SCAN single point with electric field gradients, 2 runs (12 atoms): 6 s (540 k-points) and 6 s (270 k-points) on 16 vCPUs.", "r²SCAN single point (12 atoms, 270 k-points): 5 s on 16 vCPUs (AMD EPYC).", "Together these used 4.5 vCPU-minutes."]}}